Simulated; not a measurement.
{"formula": "Zn2SnO4", "space_group": "P4_122", "property": "a dopant's or impurity's charge states, levels and formation energy", "of": {"defect": "Zr on Sn's site"}, "series": ["Guests on Sn's site in Zn2SnO4 (P4_122)", "Zr on Sn's site in different crystals"], "results": {"r²SCAN": {"method": {"name": "r²SCAN supercell at one k-point, searched from several starting structures in PBEsol, corrected for its size, and set against HSE06's band edges, with the energies of the states that are stable or nearly so from a larger supercell of 280 atoms", "program": "VASP 6.6.1 for the supercells and the alignment of the band edges, and our DFT code for the host's permittivities, gap in HSE06 and competing phases, with our own scripts for the search, the relaxations and the size correction", "known_error": "As it's run here, against 33 measured levels of 4d and 5d metals on a site (21 in Si or Ge), this method was 0.18 eV off on average, or 14% of the gap (35% at worst), and mostly too high, where guessing mid-gap is 26% off. Any that it didn't find in the gap (5) count as at its edge. That passed our mark. The tests of the method as it's run here weren't blind: the calculation, and our rules for which values count, were refined after results on those cases had been seen, though nothing was fitted to them. Formation energies were checked only for 8 interstitial 3d metals in Si, and were 0.43 eV (16%) from measured ones on average, and mostly too low.", "formation_energies": "They are VASP's, all raised by 0.06 eV, which is our DFT code's difference from it on single points at a charge of 0, each with its own elements. That is because VASP's PAW files here are lighter."}, "values": {"host_band_gap_in_HSE06_eV": 3.27, "stable_charges": [0], "transition_levels": [], "formation_energy_with_fermi_level_at_valence_band_top_eV": {"0": 0.71}, "formation_energy_with_fermi_level_in_mid_gap_eV": 0.71, "growth_for_these_energies": {"favours_the_defect": "most", "chemical_potentials_from_elements_at_0_K_eV": {"Zr": -9.04, "Sn": -3.41}, "in_equilibrium_with": ["the phases into which the crystal would decompose, in its place", "solid SnO₂ from the Materials Project", "solid ZrO₂ from the Materials Project"]}}, "bader_charges": {"method": "Bader's partition of r²SCAN's density in our DFT code, on VASP's structures and spins, in units of e. They are usually much smaller than formal charges.", "by_the_cell's_charge": {"0": {"guest": 2.65, "atom_that_it_replaces": 2.53, "nearest_neighbours": [{"element": "O", "count": 6, "mean_charge": -1.33, "in_the_perfect_crystal": -1.31}]}}}, "second_code": {"method": "Our DFT code repeated the stable states in r²SCAN as single points on VASP's structures and spins, with its own PAW files and its own energies of the elements. It then searched each for a lower electronic state, with the spin free and the atoms held. The structures, the band edges, any change in a larger supercell and any hydrogen-like estimate are taken from the first calculation, so those aren't checked. For a localised carrier only the closed shell at its structure was repeated, since its energy is taken from that.", "formation_energy_from_the_elements_in_mid_gap": {"VASP_eV": -4.98, "dft_eV": -4.92, "difference_as_percent": 1.3}, "search_by_charge": {"0": "It found no state more than 0.05 eV lower."}}}, "HSE06": {"method": {"name": "HSE06 supercell at one k-point, with the atoms relaxed from where r²SCAN left them after a search in PBEsol, and also from where the other hybrid did, and corrected for its size, with r²SCAN's changes of energy in a larger supercell of 280 atoms", "program": "Our DFT code, after the semilocal runs in VASP 6.6.1, with our own scripts for the search, the relaxations and the size correction", "known_error": "As it's run here, against 33 measured levels of 4d and 5d metals on a site (21 in Si or Ge), this method was 0.12 eV off on average, or 10% of the gap (32% at worst), and mostly too high, where guessing mid-gap is 26% off. Any that it didn't find in the gap (6) count as at its edge. That passed our mark. The tests of the method as it's run here weren't blind: the calculation, and our rules for which values count, were refined after results on those cases had been seen, though nothing was fitted to them."}, "values": {"stable_charges": null, "transition_levels": null}}, "DD-RSH-CAM": {"method": {"name": "DD-RSH-CAM supercell at one k-point, with the atoms relaxed from where r²SCAN left them after a search in PBEsol, and corrected for its size, with r²SCAN's changes of energy in a larger supercell of 280 atoms", "program": "Our DFT code, after the semilocal runs in VASP 6.6.1, with our own scripts for the search, the relaxations and the size correction", "known_error": "As it's run here, against 31 measured levels of 4d and 5d metals on a site (21 in Si or Ge), this method was 0.17 eV off on average, or 13% of the gap (32% at worst), and mostly too high, where guessing mid-gap is 25% off. Any that it didn't find in the gap (6) count as at its edge. That passed our mark. It gave no value for 2 more. The tests of the method as it's run here weren't blind: the calculation, and our rules for which values count, were refined after results on those cases had been seen, though nothing was fitted to them."}, "values": {"host_band_gap_eV": 4.78, "stable_charges": null, "transition_levels": [{"charges": "+2/0", "above_valence_band_eV": null, "below_conduction_band_eV": null}]}}}, "agreement": "This defect has settled charges or levels only in r²SCAN, so no other functional confirms them.", "formation_energy_from_the_elements_in_mid_gap": {"about": "The guest comes from its element at 0 K, and any atom that it replaces returns to its own, so no compound limits their chemical potentials. The Fermi level is in the middle of HSE06's gap, and each method has its own lowest charge there. The elements have r²SCAN's structures and magnetic orders in each method, but for weak moments and moves worth under 0.05 eV, and any change that r²SCAN found in a larger supercell is added in each. Unless it's noted otherwise, the r²SCAN and rev-vdW-DF2 values are VASP's, shifted by our DFT code's difference from it on single points in r²SCAN. The HSE06 value comes from the same code and supercells as its levels, with no dispersion forces. The rev-vdW-DF2 value comes from single points in VASP on r²SCAN's structures and spins, at each charge within 0.5 eV of the lowest in r²SCAN. HSE06's and rev-vdW-DF2's formation energies haven't been checked against measurements.", "r²SCAN": {"program": "VASP, shifted towards our DFT code", "charge": 0, "energy_eV": -4.92}, "HSE06": {"no_value": "It isn't settled in this method."}, "rev-vdW-DF2": {"program": "VASP, shifted towards our DFT code", "charge": 0, "energy_eV": -4.7}, "agreement": {"on_the_sign": "they agree", "spread_eV": 0.22, "spread_as_percent_of_the_mean_size": 5}}, "explaining_quantities": {"about": "These are for the first supercell, and the charges that came out stable, except those whose energy is only an estimate. Each functional relaxes from the last one's structure, and stops once it's predicted to gain under 8 meV more (16 in r²SCAN, after its first step), so distances may be a few hundredths of an Å off its own minimum, or still the last one's. One k-point can split bonds that should be equal, by as much as 6% for a soft centre in a narrow gap, and so a splitting of that size doesn't show a real distortion. A guest's move off its site may be false too. Orbitals are Kohn–Sham ones at the supercell's one k-point, which misses the band edges, and count from that functional's own valence-band top with no correction for the cell's charge, so they aren't transition levels. The nearest atoms needn't all be bonded.", "host_band_edges_on_r²SCAN's_structure_with_the_mean_potentials_aligned": {"r²SCAN": {"valence_band_top_eV": 0.0, "conduction_band_bottom_eV": 2.01}, "HSE06": {"valence_band_top_eV": -0.96, "conduction_band_bottom_eV": 2.31}}, "host_static_permittivity_in_r²SCAN_principal_values": [10.9, 10.9, 10.9], "r²SCAN": {"moments_and_shares": "within VASP's atomic spheres", "nearest_atoms_of_the_replaced_atom_Å": {"O": [2.04, 2.04, 2.08, 2.08, 2.11, 2.11]}, "by_charge": {"+1": {"is_settled": false, "nearest_atoms_Å": {"O": [1.99, 2.02, 2.1, 2.1, 2.18, 2.29]}, "guest_off_its_site_Å": 0.17, "largest_move_of_a_host_atom_Å": 0.13, "percent_of_the_trapped_carrier_on_the_guest": 0}, "0": {"nearest_atoms_Å": {"O": [2.04, 2.04, 2.11, 2.12, 2.2, 2.2]}, "guest_off_its_site_Å": 0.09, "largest_move_of_a_host_atom_Å": 0.06, "the_cell's_moment_μB": 0, "highest_filled_orbital": {"eV": -0.04, "percent_on_the_guest": 0}, "lowest_empty_orbital": {"eV": 2.79, "percent_on_the_guest": 0}}}}, "HSE06": {"moments_and_shares": "Hirshfeld's and Voronoi's, in our DFT code", "nearest_atoms_of_the_replaced_atom_Å": {"O": [2.03, 2.03, 2.07, 2.07, 2.1, 2.1]}, "by_charge": {"+2": {"is_settled": false, "nearest_atoms_Å": {"O": [2.01, 2.01, 2.09, 2.09, 2.12, 2.12]}, "guest_off_its_site_Å": 0.28, "largest_move_of_a_host_atom_Å": 0.83, "the_cell's_moment_μB": 0, "highest_filled_orbital": {"eV": -0.03, "percent_on_the_guest": 0}, "lowest_empty_orbital": {"eV": 3.93, "percent_on_the_guest": 1}}, "0": {"is_settled": false, "nearest_atoms_Å": {"O": [2.02, 2.02, 2.09, 2.1, 2.18, 2.19]}, "guest_off_its_site_Å": 0.09, "largest_move_of_a_host_atom_Å": 0.06, "the_cell's_moment_μB": 0, "highest_filled_orbital": {"eV": -0.03, "percent_on_the_guest": 0}, "lowest_empty_orbital": {"eV": 4.08, "percent_on_the_guest": 0}}}}, "DD-RSH-CAM": {"moments_and_shares": "Hirshfeld's and Voronoi's, in our DFT code", "nearest_atoms_of_the_replaced_atom_Å": {"O": [2.01, 2.02, 2.06, 2.06, 2.09, 2.09]}, "by_charge": {"+2": {"is_settled": false, "nearest_atoms_Å": {"O": [2.0, 2.0, 2.07, 2.07, 2.11, 2.11]}, "guest_off_its_site_Å": 0.27, "largest_move_of_a_host_atom_Å": 0.84, "the_cell's_moment_μB": 0, "highest_filled_orbital": {"eV": -0.04, "percent_on_the_guest": 0}, "lowest_empty_orbital": {"eV": 5.42, "percent_on_the_guest": 1}}, "0": {"is_settled": false, "nearest_atoms_Å": {"O": [2.01, 2.01, 2.09, 2.09, 2.18, 2.18]}, "guest_off_its_site_Å": 0.08, "largest_move_of_a_host_atom_Å": 0.05, "the_cell's_moment_μB": 0, "highest_filled_orbital": {"eV": -0.02, "percent_on_the_guest": 0}, "lowest_empty_orbital": {"eV": 5.58, "percent_on_the_guest": 0}}}}}, "structure": {"host": {"relaxed_in": "r²SCAN", "relaxed_by": "our DFT code", "cell": {"a": 6.133, "c": 8.615}, "sites": [["Zn", "4a", 0, 0.225, 0], ["Zn", "4c", 0.2538, 0.2538, 0.375], ["Sn", "4b", 0.5, 0.2339, 0], ["O", "8d", 0.0103, 0.2554, 0.7561], ["O", "8d", 0.2574, 0.4776, 0.9901]], "starting_structure": "a calculated one from the Alexandria database"}, "defect_in_r²SCAN": {"supercell_vectors_Å": [[6.133, 6.133, -8.615], [6.133, -6.133, -8.615], [-6.133, 6.133, -8.615]], "the_16_nearest_atoms_from_the_guest_by_charge_Å": {"+1, not settled": [["O", 1.51, -1.29, 0.03], ["O", -1.58, -1.26, -0.03], ["O", 0.09, 0.31, 2.07], ["O", -0.19, 0.32, -2.07], ["O", 1.41, 1.66, 0.08], ["O", -1.64, 1.59, -0.07], ["Zn", 3.04, 0.12, 0.0], ["Zn", 1.68, -1.27, 2.2], ["Zn", -1.74, -1.3, -2.15], ["Zn", -3.1, 0.19, 0.0], ["Sn", 1.57, 1.81, 2.14], ["Sn", -1.66, 1.8, -2.15], ["Zn", 1.5, -2.91, -1.1], ["Zn", -1.57, -2.89, 1.1], ["Zn", 1.47, 0.3, -3.23], ["Zn", -1.53, 0.29, 3.23]], "0": [["O", 1.53, -1.34, 0.04], ["O", -1.54, -1.34, -0.04], ["O", -0.14, 0.25, -2.09], ["O", 0.14, 0.25, 2.1], ["O", -1.52, 1.6, -0.09], ["O", 1.51, 1.6, 0.1], ["Zn", 3.07, 0.05, 0.0], ["Zn", -3.07, 0.05, 0.0], ["Zn", 1.7, -1.34, 2.18], ["Zn", -1.71, -1.35, -2.17], ["Sn", 1.63, 1.73, 2.15], ["Sn", -1.63, 1.73, -2.15], ["Zn", 1.52, -2.96, -1.09], ["Zn", -1.52, -2.95, 1.09], ["Zn", 1.51, 0.22, -3.24], ["Zn", -1.51, 0.22, 3.24]]}}}, "notes": {"on all the methods": ["Charges from +2 to −2 were calculated, in a supercell of 112 atoms whose images lie 12.2 Å apart. There, at one mean-value k-point, away from Γ, VASP relaxed 44 defect structures with PBEsol, and then, with r²SCAN, the best at each charge that the defect held. A relaxation stops, often at its first step in the second functional, once it is predicted to gain under 4 meV more in the first or 8 meV in the second (16 after its first step), and that gain is counted. One that runs out of steps may have up to 50 meV left. The size correction (after Kumagai and Oba) uses a static permittivity of 10.9. Of the structures in PBEsol, 16 began from random distortions, at charges of +2 and 0, and twelve of these came to no usable end. Where PBEsol left other forms near the best there, the lowest few were relaxed in r²SCAN too. That stage found no clearly lower state that is counted.", "An electron that might trap itself beside it wasn't sought.", "Every value leaves out spin–orbit coupling, which in r²SCAN hardly changes the host's gap.", "The host was relaxed with its symmetry kept. On a coarser k-mesh that both codes took, VASP's gap with the supercell's PAW files differs from our DFT code's in HSE06 by −0.052 eV (−1.6%), and in DD-RSH-CAM by −0.070 eV (−1.5%). The conduction-band bottom is set by our DFT code's gap, so depths below it from VASP's cells would change by as much against VASP's own.", "DD-RSH-CAM's share of exact exchange comes from the electronic permittivity in r²SCAN, and wasn't made self-consistent. Fitted to the screening in the random-phase approximation on r²SCAN's bands, its inverse range is 1.46 Å⁻¹.", "The search can still miss a lower structure. In 91 settled defects of a random sample, twelve further random starting structures at each charge that they held lowered the least energy at some Fermi level by over 0.1 eV in 11, in r²SCAN's first supercell. The median of those falls was 0.4 eV (17% of the gap), and the largest 1.9 eV. Counting unstable charges too, 27 of 424 states fell by over 0.1 eV. This record's values include no such further random structures.", "To scale any error here, 0.1 eV is 3.1% of this crystal's gap in HSE06. The tests and other runs of ours that the methods' notes cite mostly used earlier builds of the programs."], "on r²SCAN": ["Aligned by the mean electrostatic potential, HSE06's valence-band top lies 0.96 eV below r²SCAN's, and its conduction-band bottom 0.30 eV above r²SCAN's, whose gap is 2.01 eV with the supercell's settings. Unless it is said below, a deep level stays put while those edges move, so its depth changes by that edge's shift.", "With r²SCAN, VASP also relaxed the states that are stable or nearly so in a larger supercell, of 280 atoms whose images lie 16.2 Å apart, and corrected them likewise. That changed their energies by +0.01 eV at +1 with the hole trapped and 0.00 eV at 0. The results include those changes, while the structures and the relaxation that follows a capture are the first cell's. Any other charge takes the change of the nearest one that was repeated without a trapped carrier. Counting from the valence-band top, the first cell alone gave (+1/0) at 0.48 eV. Not all of that is settled.", "At a charge of 0, it has 6 O at 2.04 to 2.20 Å, where Sn had 6 O at 2.03 to 2.11 Å. At a charge of +1 the defect has the localised hole. 31% of its orbital is on one Zn, with 53% in all on four O nearby. The Zn's 6 bonds to O, of 2.06 to 2.21 Å, change by between −0.17 and +0.03 Å.", "At a charge of +2 it or the atoms near it can rearrange, but the best such structure that was found misses being stable by 0.34 eV where it comes nearest: it has 6 O at 2.02 to 2.14 Å, where Sn had 6 O at 2.03 to 2.11 Å, and lies 0.3 Å off the site, and 2 O atoms have moved 0.8 Å off their sites, and two O have formed a bond of 1.52 Å.", "These energies put the crystal 7 meV per atom above its competing phases of other formulas, which is within the functional's error, so it is taken as level with them, which narrows the chemical potentials' range or fixes them.", "The following capture's numbers are only for information, and aren't settled, since the energy of one of its two charges isn't. At a charge of +1 the defect can capture an electron from the conduction-band bottom, which frees 2.81 eV. The atoms then move, by 1.8 amu^½ Å in mass-weighted distance, and give 0.67 eV to phonons, so the emission peaks at 2.14 eV. Of that relaxation, 0.26 eV is the correction for the cell's size, mostly for the ions' polarisation beyond it. The motion and its forces are only those within the cell. By the forces that set off that motion, the phonons' mean energy is 61 meV, and so the Huang–Rhys factor is 11. That makes the band 0.48 eV wide at half its height in the cold, and 0.52 eV at 300 K. The two states' parabolas cross 1.7 eV up, which is the classical barrier to capture without light. Any error in HSE06's gap passes into these energies.", "Where Zr has a partly filled d or f shell, its levels are less sure, since r²SCAN misplaces such a shell.", "A hole traps itself beside it by 0.46 eV, and in the perfect crystal by 0.42 eV, so the defect hardly binds it, and the energy and levels at a charge of +1 aren't counted.", "These numbers aren't settled, and are only for information. With the Fermi level at the valence-band top, the formation energy came out at 0.59 eV at a charge of +2 and 0.25 eV at +1. A localised carrier's energy is from an orbital of the distorted cell without it, and moves with its band edge from r²SCAN to HSE06. Counted from the valence-band top, the runs put the level (+1/0) at 0.46 eV.", "O₂ is taken as no richer than at 1000 K and 1 bar, and all else is at 0 K.", "In GaN, two holes that spread as far over their neighbours as this one still came out about 0.2 eV too deep, or 6% of its gap, in the larger supercell. HSE06 often makes so wide a gap too narrow, by a few tenths of an eV or, in the widest, by over 2 eV, so levels may lie further from one edge or both than is given, and one just inside the true gap may be missed. The edges' error also passes into the formation energies of charged states, and of those with a shallow or localised carrier.", "The chemical potentials rest on energies at 0 K in r²SCAN, by our DFT code, of the elements, the host and any competing phases, each relaxed within its symmetry and searched for lower magnetic states in small cells. Those phases were picked from lists of known and predicted crystals by earlier calculations and learned potentials' estimates, so one may have been missed. Unmeasured cells that seem to be only the host with a little of the guest weren't counted.", "The formation energy depends only on the difference between the two chemical potentials, and other pairs may give the same.", "Only the nearest neighbours are listed, so longer bonds may be left out."], "on HSE06": ["Our DFT code then relaxed the perfect cell and four of the defect's structures in HSE06, on the same lattice. The perfect cell's atoms moved by up to 0.02 Å, which gained 0.13 eV, and the defect's structures were given the same moves beforehand. The valence-band top and the gap of 3.31 eV are HSE06's by our DFT code for the crystal's own cell, whose atoms were relaxed likewise, but on a k-mesh and with its symmetry kept. That widened the gap by 0.04 eV.", "At each structure's end our DFT code searched for a lower electronic state, with the net spin free. The atoms were held in that search, so it can miss a state that is lower only once they have moved. For the states that count it found none more than 0.03 eV lower.", "At a charge of +1 the defect was also relaxed from the structure and spin that it has in DD-RSH-CAM, which gave no clearly lower state that it holds tightly.", "With r²SCAN, VASP also relaxed the states that are stable or nearly so in a larger supercell, of 280 atoms whose images lie 16.2 Å apart, and corrected them likewise. That changed their energies by +0.01 eV at +1 and 0.00 eV at 0. HSE06 wasn't run in that cell, and its energies at those charges are given the same changes. Any other charge takes the change of the nearest one that was repeated without a trapped carrier. Where its own hole is spread and not trapped, that state takes the change of the one without it.", "Its levels in HSE06 aren't settled, since the study in r²SCAN, with self-interaction taken out, traps a hole on it, and the hybrid binds it less than that study does, and by under 0.6 eV if at all, starting from a structure from that study.", "Counting from the valence-band top, the study from r²SCAN's energies, in HSE06's gap of 3.27 eV on r²SCAN's structure, has (+1/0) at 0.46 eV. That study's energy at a charge of +1 isn't plain r²SCAN's, whose self-interaction tends to spread a carrier. The trapped hole's energy is taken from its orbital, as calculated in the same structure without that carrier. Not all of that study's levels are settled.", "These further numbers aren't settled. By HSE06's own states, at +2, +1 and 0, the metastable (+1/0) lies 0.05 eV above the valence-band top, and (+2/0) lies 0.19 eV above the valence-band top."], "on DD-RSH-CAM": ["Our DFT code then relaxed the perfect cell and three of the defect's structures in DD-RSH-CAM, on the same lattice. The perfect cell's atoms moved by up to 0.04 Å, which gained 0.55 eV, and the defect's structures were given the same moves beforehand. The valence-band top and the gap of 4.78 eV are DD-RSH-CAM's by our DFT code for the crystal's own cell, whose atoms were relaxed likewise, but on a k-mesh and with its symmetry kept. That widened the gap by 0.08 eV. DD-RSH-CAM's share of exact exchange falls from 100% at short range to 24% at long range, which is the inverse of the crystal's electronic permittivity, and is half way between at 0.3 Å.", "The study in r²SCAN has these doubts. A hole traps itself beside it by 0.46 eV, and in the perfect crystal by 0.42 eV, so the defect hardly binds it, and the energy and levels at a charge of +1 aren't counted. The hybrid started only from its structures, so a level beside a charge of +1 isn't settled here either.", "At each structure's end our DFT code searched for a lower electronic state, with the net spin free. The atoms were held in that search, so it can miss a state that is lower only once they have moved. For the states that count it found none more than 0.03 eV lower.", "With r²SCAN, VASP also relaxed the states that are stable or nearly so in a larger supercell, of 280 atoms whose images lie 16.2 Å apart, and corrected them likewise. That changed their energies by +0.01 eV at +1 and 0.00 eV at 0. DD-RSH-CAM wasn't run in that cell, and its energies at those charges are given the same changes. Any other charge takes the change of the nearest one that was repeated without a trapped carrier. Where its own hole is spread and not trapped, that state takes the change of the one without it.", "As the Fermi level rises through the gap, the defect's charge seems to go from +2 to 0. (+2/0) isn't settled, and came out 1.26 eV above the valence-band top and 3.52 eV below the conduction-band bottom. It takes more than one electron at once, but there the charge +1 lies 0.02 eV higher, so near that a negative U isn't shown. No negative state was found to be stable in the gap.", "Counting from the valence-band top, the study from r²SCAN's energies, in HSE06's gap of 3.3 eV, has (+1/0) at 0.46 eV. That puts (+1/0) 2.81 eV below HSE06's conduction-band bottom. That study's energy at a charge of +1 isn't plain r²SCAN's, whose self-interaction tends to spread a carrier. The trapped hole's energy is taken from its orbital, as calculated in the same structure without that carrier. Not all of that study's levels are settled.", "At a charge of 0, it has 6 O at 2.01 to 2.18 Å, where Sn had 6 O at 2.01 to 2.09 Å. At a charge of +2, it has 6 O at 2.00 to 2.11 Å, where Sn had 6 O at 2.01 to 2.09 Å, and lies 0.3 Å off the site, and 2 O atoms have moved 0.8 Å off their sites, and two O have formed a bond of 1.46 Å.", "The defect's own relaxation in DD-RSH-CAM gained 0.07 eV at +2, 0.62 eV at +1 and 0.02 eV at 0. With self-interaction taken out, the study in r²SCAN traps a hole 0.46 eV from the valence-band top, at a charge of +1. Methods can differ by half an eV or more on such a carrier, even on one structure.", "The following capture's numbers are only for information, and aren't settled, since one of its two states isn't counted as stable. At a charge of +2 the defect can capture an electron from the conduction-band bottom, which frees 3.49 eV. Its luminescence isn't settled, since with the atoms held the charge of +1 didn't stay on the defect, so these numbers are only for information. The atoms then move, by 8.7 amu^½ Å in mass-weighted distance, and give 3.59 eV to phonons, which is more than that, so it gives off no light. Of that relaxation, 0.30 eV is the correction for the cell's size, mostly for the ions' polarisation beyond it. The motion and its forces are only those within the cell. By the forces that set off that motion, the phonons' mean energy is 3 meV, and so the Huang–Rhys factor is 1311. The two states' parabolas cross 0.00 eV up, which is the classical barrier to capture without light. Any error in DD-RSH-CAM's gap passes into these energies. This capture is at the level (+2/+1), 1.29 eV above the valence-band top and 3.49 eV below the conduction-band bottom. That isn't among the levels above, since the state at a charge of +1 misses being stable by 0.02 eV where it comes nearest. In that state, with one unpaired electron and 88% of the atoms' spin on one O, it has 6 O at 2.00 to 2.20 Å, where Sn had 6 O at 2.01 to 2.09 Å.", "Where Zr has a partly filled d or f shell, its levels are less sure, since its starting structures and spins come from semilocal functionals, and a hybrid too can misplace such a shell.", "In our tests on oxides of Zn, Cd or main-group metals, DD-RSH-CAM's gap was usually wider than the measured one, in nine of them by 0.7 eV on average. So this gap may be too wide, and levels may lie nearer one edge or both than is given.", "At a charge of +2, some of the holes are in a bond between the host's own O atoms. In DD-RSH-CAM the lowest such bond that we found in the perfect crystal, calculated likewise, has its own level (+2/0) 1.11 eV above the valence-band top.", "This Zr has no valence electron left to give once the defect's charge is 0, so at +2 the further holes are on the host's atoms.", "Only the nearest neighbours are listed, so longer bonds may be left out."]}, "run_times": ["HSE06 single point, with a search for lower states, in our DFT code (112 atoms): 18 s on one H100.", "HSE06 relaxation, with a search for lower states, in our DFT code (112 atoms): 21 s on one H200.", "HSE06 band edges of the host in our DFT code (28 atoms): 30 s on 16 vCPUs (AMD EPYC).", "HSE06 relaxation of the host's own cell in our DFT code (28 atoms): 87 s on 8 vCPUs (AMD EPYC).", "HSE06 band edges of the host in our DFT code (28 atoms): 61 s on 8 vCPUs (AMD EPYC).", "HSE06 relaxation, with a search for lower states, in our DFT code, 4 runs (112 atoms): 512 to 3,599 s each on 16 vCPUs (AMD EPYC, Intel Xeon).", "DD-RSH-CAM single point, with a search for lower states, in our DFT code, 2 runs (112 atoms): 419 to 738 s each on 16 vCPUs (AMD EPYC, Intel Xeon).", "DD-RSH-CAM relaxation, with a search for lower states, in our DFT code, 5 runs (112 atoms): 544 to 6,349 s each on 16 vCPUs (AMD EPYC, Intel Xeon).", "DD-RSH-CAM band edges of the host in our DFT code (28 atoms): 41 s on 16 vCPUs (AMD EPYC).", "DD-RSH-CAM relaxation of the host's own cell in our DFT code (28 atoms): 169 s on 8 vCPUs (Intel Xeon).", "DD-RSH-CAM band edges of the host in our DFT code (28 atoms): 123 s on 8 vCPUs (AMD EPYC).", "r²SCAN single point, with a search for lower states, in our DFT code, 3 runs (112 atoms): 43 to 63 s each on 16 vCPUs (AMD EPYC, Intel Xeon).", "r²SCAN single point of a reference in our DFT code, 2 runs (2 atoms): 3 to 8 s each on 8 vCPUs (AMD EPYC)."]}